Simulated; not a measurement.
{"fragment": "CFCOH", "formula": "C2HOF", "face": "Ru(0001)", "about": "Part of a network of reactions for the thermal atomic layer deposition of Ru on itself. The slab was cut from the crystal at rev-vdW-DF2's lattice (a = 2.711, c = 4.276 Å), and is 6.4 Å thick, with its lowest 50% of atoms held. In rev-vdW-DF2's tests of this slab with Cl, CO and an adatom, a finer k-mesh than the energies' moved an energy of adsorption by up to 0.01 eV (0.5%), a wider cell (where the site was the same) by 0.01 eV (0.6%), and more held layers by 0.07 eV (3.3%), where the percentages are of those energies' mean size.", "method": "Plane-wave PAW DFT. rev-vdW-DF2 made the structures and vibrations, from starts that learned potentials proposed, and r²SCAN+rVV10, optB88-vdW and RPBE are single points on those structures. optB88-vdW is close kin to rev-vdW-DF2, so their agreement shows little, and RPBE has no dispersion, so it binds large fragments too weakly. A star marks what is adsorbed. Each fragment is alone in its cell on a clean face, where a film that grows is crowded and rough. Energies are electronic, with no zero-point energy unless they say so. The slab is Ru64, with its lowest 32 atoms held, in a cell of 1.02 nm² by 22.5 Å, with a dipole correction. Its k-mesh is 2×2 shifted for structures and 3×3 shifted for energies, which are extrapolated from a Gaussian smearing of 0.2 eV. Each energy had a search for lower electronic states. rev-vdW-DF2's also tested for a magnet, and the other methods have spin only where it found one. Free molecules and solids were relaxed in rev-vdW-DF2 too, in cells and meshes of their own, and each method has one cutoff for them and the slab. Atoms count as bonded within 1.22 times the sum of their covalent radii plus 0.1 Å, and hollows of different stacking aren't told apart. Wavenumbers are with the slab held still, so by the reduced mass the stretch of a bond to one of its atoms is too low, by up to about half where that atom is much the lighter.", "search": "The learned potential PET-MAD relaxed 112 starts, which were made by docking it at random sites. It then tried 64 changes to the lowest. Another learned potential relaxed 144 more starts. DFT relaxed 5 of the proposed structures.", "known_errors": ["Against 9 binding energies of H, O and small molecules on Ru, Rh and Ir, derived from measurements, the mean absolute error was 0.33 eV (29% of the mean size) in rev-vdW-DF2, 0.49 (43%) in r²SCAN+rVV10, 0.33 (29%) in optB88-vdW and 0.29 (25%) in RPBE. In rev-vdW-DF2, all of them were too strong. RPBE's error is mostly that of NH₃ and two alkanes, which it binds too weakly or not at all. In rev-vdW-DF2, 7 differences between them of over 0.2 eV (0.61 on average) were 25% off, and 100% had the right sign. So rev-vdW-DF2 missed our pass mark (0.2 eV and 25%, with differences under 50% off and 85% right in sign). Trends between faces are barely tested. No measured case had a halogen, a precursor or a large ligand, or was on Mo or a compound.", "A random 75 early fragments were searched again, about three times as hard and from another seed. In rev-vdW-DF2 that found a state over 0.1 eV lower (3% of a mean formation energy) in 6 of them, by at most 0.8 eV. The larger ones among them had had about 50 to 65 starts on PET-MAD, where later ones have 112."], "adsorption_energy_eV": {"reaction": "CFCOH(g) → CFCOH*", "rev-vdW-DF2": -4.44, "r²SCAN+rVV10": -4.8, "optB88-vdW": -4.35, "RPBE": -3.56, "range": "1.24 eV, 29% of their mean size (0.45 eV without RPBE)", "signs": "agree"}, "formation_energy_eV": {"reaction": "H2O(g) + 2 CH4(g) + HF(g) → CFCOH* + 5 H2(g)", "rev-vdW-DF2": 2.7, "r²SCAN+rVV10": 2.96, "optB88-vdW": 2.72, "RPBE": 3.82, "range": "1.12 eV, 37% of their mean size (0.26 eV without RPBE)", "signs": "agree"}, "desorption": {"about": "Whole, by detailed balance with an ideal gas, assuming that every collision sticks with no barrier, on 15 sites a nm². It may react sooner. The adsorbate's atoms vibrate harmonically on a rigid slab, with imaginary modes and those under 50 cm⁻¹ raised to that, which understates the entropy of what is loosely bound.", "°C": [200, 300, 400], "rev-vdW-DF2_zero_point_change_on_adsorbing_eV": 0.07, "free_energy_of_adsorption_at_10_Pa_eV": {"rev-vdW-DF2": [-3.04, -2.75, -2.47], "r²SCAN+rVV10": [-3.4, -3.12, -2.83], "optB88-vdW": [-2.95, -2.66, -2.38], "RPBE": [-2.16, -1.87, -1.59]}, "log10_rate_constant_per_s": {"rev-vdW-DF2": [-28.3, -20.2, -14.6], "r²SCAN+rVV10": [-32.2, -23.4, -17.3], "optB88-vdW": [-27.4, -19.4, -13.9], "RPBE": [-18.9, -12.5, -7.9], "range": [13.3, 10.9, 9.4], "range_without_RPBE": [4.8, 4.0, 3.4]}}, "in_rev-vdW-DF2": {"bonded": "C to 2 Ru (×2)", "bonds_to_the_slab_Å": {"C3–Ru(s)": [2.02, 2.47], "C4–Ru(s)": [2.06, 2.15]}, "own_bonds_Å": {"O1–H2": 0.98, "O1–C3": 1.34, "C3–C4": 1.42, "C4–F5": 1.37}, "bader_charge_e": -0.5, "bader_charges_e": {"O1": -1.06, "H2": 0.57, "C3": 0.37, "C4": 0.25, "F5": -0.63}, "work_function_eV": {"clean": 5.3, "with_it": 5.38}, "d_band_centre_of_the_bonded_atoms_when_clean_eV": -1.46, "largest_move_of_a_slab_atom_Å": 0.08, "wavenumbers_cm-1": "55 115 132 225 235 344 361 445 555 748 951 1082 1210 1369 3574", "poses_and_their_eV_above_it_on_the_structures_mesh": [["C to 2 Ru (×2)", 0.0], ["C to 3 Ru (×2)", 0.09], ["C to 3 Ru (×2)", 0.11]], "structure_Å": "O1 0.00 0.00 2.99; H2 0.27 0.94 2.89; C3 -0.42 -0.46 1.80; C4 -0.83 -1.81 1.66; F5 -0.84 -2.62 2.76; Ru(s) -0.73 0.53 0.06; Ru(s) 0.61 -1.89 0.06; Ru(s) -2.12 -1.91 0.06"}, "run_times": ["a search for a fragment's poses with the learned potential PET-MAD (69 atoms): 369 s on 16 vCPUs (Intel Xeon).", "relaxations with a learned potential, and not DFT (69 atoms): 41 s on one shared H100.", "rev-vdW-DF2 relaxation of a slab, 6 runs (64 to 69 atoms): 29 to 371 s each on 16 vCPUs (AMD EPYC, Intel Xeon).", "rev-vdW-DF2 single point on a slab, with a search for lower electronic states, 4 runs (64 to 69 atoms): 16 to 838 s each on 16 vCPUs (AMD EPYC, Intel Xeon).", "r²SCAN+rVV10 single point on a slab, with a search for lower electronic states, 2 runs (64 to 69 atoms): 130 to 279 s each on 16 vCPUs (AMD EPYC, Intel Xeon).", "optB88-vdW single point on a slab, with a search for lower electronic states, 2 runs (64 to 69 atoms): 32 to 55 s each on 16 vCPUs (AMD EPYC).", "RPBE single point on a slab, with a search for lower electronic states, 2 runs (64 to 69 atoms): 24 to 87 s each on 16 vCPUs (AMD EPYC, Intel Xeon).", "rev-vdW-DF2 force constants of an adsorbate by finite differences in the DFT code (69 atoms): 1,153 s on 16 vCPUs (Intel Xeon)."]}